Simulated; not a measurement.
{"formula": "CaBi6V4O20", "space_group": "P-1", "property": "point defect", "of": {"defect": "V vacancy", "site": ["V", "2i", 0.0553, 0.2704, 0.7635]}, "method": {"name": "DD-RSH-CAM supercell at one k-point, with the atoms held where r²SCAN left them after a search in PBEsol, and corrected for its size", "program": "VASP 6.6.1, with our DFT code for the band gap and the permittivities, and pydefect 0.10.1 for the correction"}, "notes": ["Each charge's spin was chosen at a k-point that splits degenerate levels, and in PBEsol unless another came close there, so a higher one may be the true one. Only the nearest neighbours are listed, so longer bonds may be left out.", "The remaining notes are on the crystal's structure and ground state.", "With spin–orbit coupling a gap in r²SCAN is usually too narrow, so it needn't be nearer the real one than the gap without."], "caution": "Some of these results are doubtful; see the notes after them.", "values": {"host_band_gap_eV": 4.95, "stable_charges": null, "transition_levels": [{"charges": "+2/-1", "above_valence_band_eV": null, "below_conduction_band_eV": null}, {"charges": "-1/-2", "above_valence_band_eV": 2.49, "below_conduction_band_eV": 2.47}, {"charges": "-2/-5", "above_valence_band_eV": 2.58, "below_conduction_band_eV": 2.37}]}, "structure": {"cell": {"a": 7.069, "b": 7.882, "c": 9.441, "alpha": 106.35, "beta": 94.35, "gamma": 112.91}, "sites": [["Ca", "1a", 0, 0, 0], ["Bi", "2i", 0.1975, 0.7113, 0.6714], ["Bi", "2i", 0.3491, 0.1334, 0.5214], ["Bi", "2i", 0.4205, 0.7896, 0.0699], ["V", "2i", 0.0553, 0.2704, 0.7635], ["V", "2i", 0.3363, 0.3845, 0.2543], ["O", "2i", 0.0611, 0.8052, 0.4214], ["O", "2i", 0.0961, 0.2243, 0.2652], ["O", "2i", 0.1181, 0.8355, 0.1341], ["O", "2i", 0.1653, 0.5232, 0.8351], ["O", "2i", 0.2462, 0.1882, 0.7595], ["O", "2i", 0.3366, 0.9094, 0.8939], ["O", "2i", 0.3449, 0.2925, 0.0697], ["O", "2i", 0.3565, 0.6188, 0.3082], ["O", "2i", 0.4488, 0.9651, 0.6286], ["O", "2i", 0.4675, 0.6226, 0.6332]], "relaxed_in": "r²SCAN", "starting_structure": "a calculated one from the Materials Cloud three-dimensional crystals database, as copied in the data set Massive Atomic Diversity"}, "ground_state": {"method": "r²SCAN", "program": "our DFT code", "energy_above_hull_meV_per_atom": 0, "magnetic_order": "none"}, "notes_on_the_results": {"notes": ["Charges from +3 to −5 were calculated, in a supercell of 93 atoms whose images lie 10.5 Å apart. There, at one mean-value k-point, away from Γ, VASP relaxed 71 defect structures with PBEsol, and then, with r²SCAN, the best at each charge that the defect held. A relaxation stops, often at its first step in the second functional, once it is predicted to gain under 4 meV more in the first or 8 meV in the second, and that gain is counted. One that runs out of steps may have up to 50 meV left. The size correction (after Kumagai and Oba) uses a static permittivity of 23 to 79 by axis. Of two sites it is on the one that is lowest at a charge of −5, by 1.00 eV in PBEsol. Its other charges were started only there, and on another site its levels may differ.", "VASP then ran DD-RSH-CAM on ten of the defect's structures and on the perfect cell, with the atoms held. Those are the states that were stable in r²SCAN or might become so, and the hybrid hasn't tested any other charge. The valence-band top is the perfect cell's highest level, moved by r²SCAN's step from its k-point to the true top, and the gap of 5.0 eV is DD-RSH-CAM's by our DFT code. These values leave out spin–orbit coupling, which narrows the ground state's gap by 0.16 eV. DD-RSH-CAM's share of exact exchange falls from 100% at short range to 20% at long range, which is the inverse of the crystal's electronic permittivity, and is half way between at 0.4 Å. Where a band edge is made of d levels whose shell isn't full, DD-RSH-CAM's gap can be far too wide: by 1 to 3 eV in the monoxides from MnO to NiO (Liu et al., 2020, J. Phys.: Condens. Matter 32, 015502). In our tests it is 0.7 eV too wide in TiO₂, whose shell is empty, and in LiCoO₂, whose cobalt has no moment, it is 6.5 eV where HSE06 gives 4.2.", "The study in r²SCAN has these doubts. The closed shell at a charge of +1 came out unstable beside a stable open one, from whose structure it wasn't started. So a lower form or spin of it may have been missed, and its energy and levels aren't settled. The hybrid ran only on its structures, so a level beside a charge of +1 isn't settled here either.", "As the Fermi level rises through the gap, the defect's charge seems to go from +2 to −1, then −2, then −5. (+2/−1) isn't settled, and came out 2.26 eV above the valence-band top and 2.70 eV below the conduction-band bottom. It takes more than one electron at once (negative U), and there the charge +1 lies 0.52 eV higher and 0 lies 0.45 eV higher. (−1/−2) lies 2.49 eV above the valence-band top and 2.47 eV below the conduction-band bottom. (−2/−5) lies 2.58 eV above the valence-band top and 2.37 eV below the conduction-band bottom. It takes more than one electron at once (negative U), and there the charge −3 lies 0.15 eV higher and −4 lies 0.30 eV higher.", "Counting from the valence-band top, the study from r²SCAN's energies, in HSE06's gap of 4.0 eV, has (+3/+2) at 0.45 eV; (+2/−1) at 1.59 eV; (−1/−5) at 1.79 eV. That puts (+3/+2) 3.53 eV, (+2/−1) 2.39 eV and (−1/−5) 2.19 eV below HSE06's conduction-band bottom. Not all of that study's levels are settled.", "At a charge of −5, its 4 nearest O (at first 1.70 to 1.73 Å away) move by 0.2 to 0.5 Å outwards. At a charge of −2, with one unpaired electron and 95% of the atoms' spin on two O, one Bi atom nearby moves 1.5 Å towards the site, and then has 4 O at 2.09 to 2.54 Å, and two O have formed a bond of 1.34 Å. At a charge of −1, with two unpaired electrons and 98% of the atoms' spin on two O, one O atom nearby moves 1.0 Å, and then has 1 O at 1.22 Å, while 2 other O atoms move 0.5 to 0.7 Å. At a charge of +2, with one unpaired electron and 85% of the atoms' spin on three O, one O atom nearby moves 2.0 Å, into the empty site, and then has 1 O at 1.31 Å, and 4 atoms have between them formed 2 O–O bonds of 1.24 to 1.31 Å.", "At a charge of +2, DD-RSH-CAM leaves a force of 3.5 eV/Å, net of any in the perfect cell, on an atom, so that state might gain up to some tenths of an eV by relaxing.", "At a charge of +3 and +1 at least one starting structure didn't settle, or rearranged the whole cell, and is left out. At a charge of −3 or above, the vacancy's holes can bond the anions around it in many ways. So further starting structures brought those anions together, or moved one towards the empty site. The most promising new structures, if any, were also relaxed in r²SCAN, and count where it finds them clearly lower. A still lower one isn't ruled out. At a charge of −5 the correction for the cell's size is 1.0 eV. It takes the charge as a point, and hasn't been tested here at so high a charge, so what rests on that state is less sure than usual.", "The remaining notes are on the crystal's structure and ground state.", "The ground state's band edges weren't searched for again with spin–orbit coupling, so its gap with that may be too wide.", "Without spin–orbit coupling, a wide gap in r²SCAN of an oxide of Bi is typically within about 10% of the measured edge of absorption."], "on_the_method": {"known_error": "This sort of defect wasn't checked systematically, but donors' levels deeper than 0.1 eV were 0.4 eV from measured ones on average, and anion vacancies' 0.2 eV."}}, "run_times": {"this_property": ["Our DFT code, r²SCAN DFPT permittivity and Born charges with their ground state (31 atoms, 24 k-points, further k-points of its own for the field's response): 36 s on 16 vCPUs (AMD EPYC).", "Our DFT code, RPA@r²SCAN dielectric matrix at one q-point with its ground state (31 atoms, 2 k-points, 1,896 empty bands, 150 eV screening cutoff): 88 s on 16 vCPUs (AMD EPYC).", "Our DFT code, DD-RSH-CAM single point (31 atoms, 18 k-points): 4.6 min on 16 vCPUs (AMD EPYC).", "Our DFT code, DD-RSH-CAM's screened stand-in single point with band energies (31 atoms, 18 k-points, bands at 4 k-points): 5.8 min on 16 vCPUs (AMD EPYC).", "Our DFT code, r²SCAN single point (31 atoms, 24 k-points): 11 s on 16 vCPUs (AMD EPYC).", "Our DFT code, HSE06 single point with band energies (31 atoms, 18 k-points, bands at 4 k-points): 3.7 min on 16 vCPUs (AMD EPYC).", "Our DFT code, r²SCAN single point with band energies (31 atoms, 48 k-points, bands at 4 k-points): 14 s on 16 vCPUs (AMD EPYC).", "Our DFT code, r²SCAN DFPT Γ-point phonons, permittivity and Born charges with their ground state (31 atoms, 24 k-points, further k-points of its own for the field's response): 2.0 min on 16 vCPUs (AMD EPYC).", "Our DFT code, r²SCAN DFPT Γ-point phonons with their ground state (31 atoms, 100 k-points): 6.3 min on 16 vCPUs (AMD EPYC).", "pydefect, finite-size charge corrections, 94 runs: 2 to 7 s each on 4 vCPUs, summing to 4.4 min.", "Its runs, timed or not, include those on the perfect crystal, and the semilocal search for the defect's structures."]}}